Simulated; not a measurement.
{"formula": "Ag2CuGeS4", "space_group": "Pmn2_1", "property": "relaxed structure and formation energy", "method": {"name": "r²SCAN", "program": "dft", "known_error": "On compounds other than oxides and halides in our tests, it missed measured formation enthalpies by 0.06 eV per atom and volumes by 1.6% on average. Its competing phases and elements may have used any of our builds. Put on one zero, their energies agreed within 0.13 meV per atom in nine of ten, but about one magnetic run in fifty ended in another state."}, "notes": ["A learned potential took the relaxation's first steps, and DFT finished it. No distortion of lower symmetry was looked for, except any that an order of spins or orbitals brings, so the crystal may be unstable against one.", "The hull is built from a list of measured and predicted phases of these elements, in the same method. Most of those were relaxed by a learned potential and then loosely by DFT, which in a few left the potential's cell as it was.", "In our tests the cohesive energies of 22 transition metals missed by 0.4 eV per atom on average, and a compound carries its elements' errors in proportion.", "The states at the Fermi level are averaged over about 0.1 eV.", "A label such as S1 counts that element's sites, in the structure's order.", "The formation energy is relative to fcc Ag, fcc Cu, diamond Ge and orthorhombic S₈.", "Our list of phases has no other structure of this formula, so none was compared."], "structure": {"cell": {"a": 7.336, "b": 6.99, "c": 6.459}, "sites": [["Ag", "4b", 0.2381, 0.1711, 0], ["Cu", "2a", 0, 0.353, 0.4853], ["Ge", "2a", 0, 0.6665, 0.9913], ["S", "2a", 0, 0.3795, 0.8375], ["S", "2a", 0, 0.6474, 0.3384], ["S", "4b", 0.2489, 0.1766, 0.3909]], "relaxed_in": "r²SCAN", "before_relaxation": {"source": "a calculated one from the Open Quantum Materials Database", "space_group": "Pmn2_1", "cell": {"a": 7.448, "b": 7.013, "c": 6.53}, "sites": [["Ag", "4b", 0.2416, 0.1728, 0], ["Cu", "2a", 0, 0.3514, 0.4835], ["Ge", "2a", 0, 0.6659, 0.988], ["S", "2a", 0, 0.3752, 0.8363], ["S", "2a", 0, 0.6475, 0.336], ["S", "4b", 0.2491, 0.176, 0.3878]]}}, "values": {"formation_energy_eV_per_atom": -0.285, "energy_above_hull_meV_per_atom": 30, "cohesive_energy_eV_per_atom": 3.45, "band_gap_eV": 0.0, "states_at_fermi_level_per_eV_per_atom": 0.66, "unenhanced_sommerfeld_coefficient_mJ_per_K2_per_mol_of_atoms": 1.55, "density_g_per_cm3": 4.81, "volume_Å3_per_atom": 20.7, "magnetic_order": "none", "dimensions_of_bonding": 3, "is_polar": true, "nearest_neighbours_Å": {"Ge–S": 2.24, "Cu–S": 2.27, "Ag–S": 2.51}, "neighbours": {"Ag": "4 S (1 at 2.51 and 3 at 2.53 Å) [AgS₄ tetrahedron, angles 94 to 118°]", "Cu": "4 S (1 at 2.27, 1 at 2.28 and 2 at 2.29 Å) [CuS₄ tetrahedron, angles 106 to 112°]", "Ge": "4 S (3 at 2.24 and 1 at 2.25 Å) [GeS₄ tetrahedron]", "S1": "1 Ge at 2.24 Å, 1 Cu at 2.28 Å and 2 Ag at 2.51 Å", "S2": "1 Ge at 2.25 Å, 1 Cu at 2.27 Å and 2 Ag at 2.53 Å", "S3": "1 Ge at 2.24 Å, 1 Cu at 2.29 Å and 2 Ag at 2.53 Å"}, "shortest_distances_of_other_pairs_Å": {"Ag–Ag": 3.49, "Cu–Ge": 3.67, "Ag–Cu": 3.81, "Ag–Ge": 3.88}, "lowest_mixture_of_other_formulas": [{"formula": "Ag2GeS3", "space_group": "Cc", "share_of_atoms": 0.417, "formation_energy_eV_per_atom": -0.301, "structure_is_from": "our own calculations"}, {"formula": "Cu3GeS4", "space_group": "I-42m", "share_of_atoms": 0.333, "formation_energy_eV_per_atom": -0.429, "structure_is_from": "Alexandria"}, {"formula": "Ag8GeS6", "space_group": "Pna2_1", "share_of_atoms": 0.208, "formation_energy_eV_per_atom": -0.225, "structure_is_from": "the Materials Project"}, {"formula": "S", "share_of_atoms": 0.042}], "energy_above_that_mixture_meV_per_atom": 30}, "notes_on_the_results": {"notes": ["Through its 4 S, Ag shares corners with 4 Ag (Ag–S–Ag 88 to 105°), 4 Cu and 4 Ge. Through its 4 S, Cu shares corners with 8 Ag and 4 Ge. Through its 4 S, Ge shares corners with 8 Ag and 4 Cu.", "No lower state came from starting with parallel or opposed spins."]}, "run_times": {"relaxation_and_ground_state": ["The learned potential PET-MAD, first guess at the structure, which DFT may not use (16 atoms): 17 s on 4 vCPUs (AMD EPYC).", "r²SCAN single point, 4 runs (16 atoms): from 20 s (96 k-points, light settings) to 43 s (36 k-points, spin-polarised) on 4 vCPUs (AMD EPYC), summing to 1.9 min.", "r²SCAN single point, 9 runs: from 15 s (16 atoms, 96 k-points, spin-polarised, light settings) to 56 s (32 atoms, 54 k-points, spin-polarised, light settings) on 16 vCPUs (AMD EPYC), summing to 4.5 min.", "r²SCAN relaxation (16 atoms, 120 k-points, 5 steps): 18 s on 16 vCPUs (AMD EPYC).", "r²SCAN single point with band energies (16 atoms, 128 k-points, bands at 143 k-points): 29 s on 16 vCPUs (AMD EPYC).", "Together these used 93 vCPU-minutes."]}}